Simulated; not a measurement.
{"series": "A molecule breaks one of a surface atom's bonds (the proton's relay: none; the surface: Si(110), with one H on each top Si atom; the site: 1; the bond: to *SiH (a chain bond); the atom's end groups: (NH₂); the atom's bonds to the solid: 3)", "what_changes": "the etchant", "about": "These values are gathered from the members' own records, and the series may have further members that aren't given here. A pair of members is compared in the methods that have both. The methods disagree on it if two put it in opposite orders, each by more than any stated margin, and it's otherwise too close to tell if one is within that margin. Signs are counted likewise. A percentage is null where the mean size is within the margin. Agreement between methods doesn't show that they're right.", "quantities": [{"quantity": "the barrier from the lowest earlier minimum on the surface to the saddle, in eV", "methods_and_checks": ["Plane-wave PAW DFT on slabs in VASP 6.6.1, with no zero-point terms. A learned potential proposed the structures, r²SCAN+rVV10 converged them, and any other method is a single point on those. Where 17 saddles from the same search were set against experiments, mostly for small molecules on silicon and metals, r²SCAN+rVV10's energy from the gas was off by 0.38 eV on average (70% of their mean size), and too low in 16. Against seven measured activation energies of eliminations from silanes, halodisilanes and germanes in the gas, r²SCAN+rVV10 with zero-point terms was off by 0.18 eV on average (8%), and missed our mark on the changes between like reactions (0.28 eV off, or about 100% of their mean size). On those molecules ωB97M-V (7%) and CCSD(T) (5%) met our marks. The highest step of one atom's removal didn't predict the measured activation energies of eight whole etches of Si and SiO₂, and missed our mark. Three of those, all by halogens or their atoms, had a stage for which no path to a stable product was found, and the other five were off by 0.8 eV on average (about 80%). These checks, and any counts of repeated searches, are from calculations in our DFT code, another code. The quickest 26 of 28 steps that were searched afresh in both codes had the same sort of outcome, though in one a search found only a part of the path. Their r²SCAN+rVV10 barriers and other energies differed by a mean 0.018 eV (under 2%), and by at most 0.05 eV but for two reaction energies (0.13 and 0.28 eV), whose searches probably found different products. The other 2 weren't compared. RPBE has no dispersion term, so can put a state that dispersion binds, as it does a large adsorbed molecule, far too high. The methods' agreement is therefore also counted without it. A value “on a cluster” is a hybrid's on the slab, corrected to the named method on a cluster that is cut from it, and so isn't independent of that hybrid's."], "members": [{"member": "HCl", "r²SCAN+rVV10": 1.65, "CCSD(T) on a cluster": 1.81, "HSE06-D3(BJ)": 1.78, "rev-vdW-DF2": 1.57, "RPBE": 1.84, "ωB97M-V on a cluster": 1.7}, {"member": "HF", "r²SCAN+rVV10": 1.97, "CCSD(T) on a cluster": 2.31, "HSE06-D3(BJ)": 2.2, "rev-vdW-DF2": 1.93, "RPBE": 2.15, "ωB97M-V on a cluster": 2.17}, {"member": "H₂O", "r²SCAN+rVV10": 2.13, "CCSD(T) on a cluster": 2.49, "HSE06-D3(BJ)": 2.34, "rev-vdW-DF2": 2.09, "RPBE": 2.4, "ωB97M-V on a cluster": 2.4}], "agreement": {"margin": 0.03, "all methods but CCSD(T) on a cluster and RPBE and ωB97M-V on a cluster": {"on_each_member's_sign": {"agree": 3, "disagree": 0}, "on_each_pair's_order": {"agree": 3, "disagree": 0}}, "all methods": {"on_each_member's_sign": {"agree": 3, "disagree": 0}, "on_each_pair's_order": {"agree": 3, "disagree": 0}}, "HSE06-D3(BJ) against r²SCAN+rVV10": {"on_each_member's_sign": {"agree": 3, "disagree": 0}, "on_each_pair's_order": {"agree": 3, "disagree": 0}, "mean_difference": 0.19, "mean_absolute_difference_as_percent_of_the_mean_size": 9.9, "mean_absolute_difference_in_changes_between_members_as_percent_of_their_mean_size": 20.8}, "rev-vdW-DF2 against r²SCAN+rVV10": {"on_each_member's_sign": {"agree": 3, "disagree": 0}, "on_each_pair's_order": {"agree": 3, "disagree": 0}, "mean_difference": -0.0533, "mean_absolute_difference_as_percent_of_the_mean_size": 2.8, "mean_absolute_difference_in_changes_between_members_as_percent_of_their_mean_size": 8.3}, "CCSD(T) on a cluster against r²SCAN+rVV10": {"on_each_member's_sign": {"agree": 3, "disagree": 0}, "on_each_pair's_order": {"agree": 3, "disagree": 0}, "mean_difference": 0.287, "mean_absolute_difference_as_percent_of_the_mean_size": 15.0, "mean_absolute_difference_in_changes_between_members_as_percent_of_their_mean_size": 41.7}, "RPBE against r²SCAN+rVV10": {"on_each_member's_sign": {"agree": 3, "disagree": 0}, "on_each_pair's_order": {"agree": 3, "disagree": 0}, "mean_difference": 0.213, "mean_absolute_difference_as_percent_of_the_mean_size": 11.1, "mean_absolute_difference_in_changes_between_members_as_percent_of_their_mean_size": 18.8}, "ωB97M-V on a cluster against r²SCAN+rVV10": {"on_each_member's_sign": {"agree": 3, "disagree": 0}, "on_each_pair's_order": {"agree": 3, "disagree": 0}, "mean_difference": 0.173, "mean_absolute_difference_as_percent_of_the_mean_size": 9.0, "mean_absolute_difference_in_changes_between_members_as_percent_of_their_mean_size": 45.8}}}, {"quantity": "the largest rise on the whole way from the reactants to the products, any desorption included, in eV", "methods_and_checks": ["Plane-wave PAW DFT on slabs in VASP 6.6.1, with no zero-point terms. A learned potential proposed the structures, r²SCAN+rVV10 converged them, and any other method is a single point on those. Where 17 saddles from the same search were set against experiments, mostly for small molecules on silicon and metals, r²SCAN+rVV10's energy from the gas was off by 0.38 eV on average (70% of their mean size), and too low in 16. Against seven measured activation energies of eliminations from silanes, halodisilanes and germanes in the gas, r²SCAN+rVV10 with zero-point terms was off by 0.18 eV on average (8%), and missed our mark on the changes between like reactions (0.28 eV off, or about 100% of their mean size). On those molecules ωB97M-V (7%) and CCSD(T) (5%) met our marks. The highest step of one atom's removal didn't predict the measured activation energies of eight whole etches of Si and SiO₂, and missed our mark. Three of those, all by halogens or their atoms, had a stage for which no path to a stable product was found, and the other five were off by 0.8 eV on average (about 80%). These checks, and any counts of repeated searches, are from calculations in our DFT code, another code. The quickest 26 of 28 steps that were searched afresh in both codes had the same sort of outcome, though in one a search found only a part of the path. Their r²SCAN+rVV10 barriers and other energies differed by a mean 0.018 eV (under 2%), and by at most 0.05 eV but for two reaction energies (0.13 and 0.28 eV), whose searches probably found different products. The other 2 weren't compared. RPBE has no dispersion term, so can put a state that dispersion binds, as it does a large adsorbed molecule, far too high. The methods' agreement is therefore also counted without it. A value “on a cluster” is a hybrid's on the slab, corrected to the named method on a cluster that is cut from it, and so isn't independent of that hybrid's."], "members": [{"member": "HCl", "r²SCAN+rVV10": 1.65, "CCSD(T) on a cluster": 1.81, "HSE06-D3(BJ)": 1.78, "rev-vdW-DF2": 1.57, "RPBE": 1.84, "ωB97M-V on a cluster": 1.7}, {"member": "HF", "r²SCAN+rVV10": 1.97, "CCSD(T) on a cluster": 2.31, "HSE06-D3(BJ)": 2.2, "rev-vdW-DF2": 1.93, "RPBE": 2.15, "ωB97M-V on a cluster": 2.17}, {"member": "H₂O", "r²SCAN+rVV10": 2.13, "CCSD(T) on a cluster": 2.49, "HSE06-D3(BJ)": 2.34, "rev-vdW-DF2": 2.09, "RPBE": 2.4, "ωB97M-V on a cluster": 2.4}], "agreement": {"margin": 0.03, "all methods but CCSD(T) on a cluster and RPBE and ωB97M-V on a cluster": {"on_each_member's_sign": {"agree": 3, "disagree": 0}, "on_each_pair's_order": {"agree": 3, "disagree": 0}}, "all methods": {"on_each_member's_sign": {"agree": 3, "disagree": 0}, "on_each_pair's_order": {"agree": 3, "disagree": 0}}, "HSE06-D3(BJ) against r²SCAN+rVV10": {"on_each_member's_sign": {"agree": 3, "disagree": 0}, "on_each_pair's_order": {"agree": 3, "disagree": 0}, "mean_difference": 0.19, "mean_absolute_difference_as_percent_of_the_mean_size": 9.9, "mean_absolute_difference_in_changes_between_members_as_percent_of_their_mean_size": 20.8}, "rev-vdW-DF2 against r²SCAN+rVV10": {"on_each_member's_sign": {"agree": 3, "disagree": 0}, "on_each_pair's_order": {"agree": 3, "disagree": 0}, "mean_difference": -0.0533, "mean_absolute_difference_as_percent_of_the_mean_size": 2.8, "mean_absolute_difference_in_changes_between_members_as_percent_of_their_mean_size": 8.3}, "CCSD(T) on a cluster against r²SCAN+rVV10": {"on_each_member's_sign": {"agree": 3, "disagree": 0}, "on_each_pair's_order": {"agree": 3, "disagree": 0}, "mean_difference": 0.287, "mean_absolute_difference_as_percent_of_the_mean_size": 15.0, "mean_absolute_difference_in_changes_between_members_as_percent_of_their_mean_size": 41.7}, "RPBE against r²SCAN+rVV10": {"on_each_member's_sign": {"agree": 3, "disagree": 0}, "on_each_pair's_order": {"agree": 3, "disagree": 0}, "mean_difference": 0.213, "mean_absolute_difference_as_percent_of_the_mean_size": 11.1, "mean_absolute_difference_in_changes_between_members_as_percent_of_their_mean_size": 18.8}, "ωB97M-V on a cluster against r²SCAN+rVV10": {"on_each_member's_sign": {"agree": 3, "disagree": 0}, "on_each_pair's_order": {"agree": 3, "disagree": 0}, "mean_difference": 0.173, "mean_absolute_difference_as_percent_of_the_mean_size": 9.0, "mean_absolute_difference_in_changes_between_members_as_percent_of_their_mean_size": 45.8}}}, {"quantity": "the saddle's energy from the gas, in eV", "methods_and_checks": ["Plane-wave PAW DFT on slabs in VASP 6.6.1, with no zero-point terms. A learned potential proposed the structures, r²SCAN+rVV10 converged them, and any other method is a single point on those. Where 17 saddles from the same search were set against experiments, mostly for small molecules on silicon and metals, r²SCAN+rVV10's energy from the gas was off by 0.38 eV on average (70% of their mean size), and too low in 16. Against seven measured activation energies of eliminations from silanes, halodisilanes and germanes in the gas, r²SCAN+rVV10 with zero-point terms was off by 0.18 eV on average (8%), and missed our mark on the changes between like reactions (0.28 eV off, or about 100% of their mean size). On those molecules ωB97M-V (7%) and CCSD(T) (5%) met our marks. The highest step of one atom's removal didn't predict the measured activation energies of eight whole etches of Si and SiO₂, and missed our mark. Three of those, all by halogens or their atoms, had a stage for which no path to a stable product was found, and the other five were off by 0.8 eV on average (about 80%). These checks, and any counts of repeated searches, are from calculations in our DFT code, another code. The quickest 26 of 28 steps that were searched afresh in both codes had the same sort of outcome, though in one a search found only a part of the path. Their r²SCAN+rVV10 barriers and other energies differed by a mean 0.018 eV (under 2%), and by at most 0.05 eV but for two reaction energies (0.13 and 0.28 eV), whose searches probably found different products. The other 2 weren't compared. RPBE has no dispersion term, so can put a state that dispersion binds, as it does a large adsorbed molecule, far too high. The methods' agreement is therefore also counted without it. A value “on a cluster” is a hybrid's on the slab, corrected to the named method on a cluster that is cut from it, and so isn't independent of that hybrid's."], "members": [{"member": "HCl", "r²SCAN+rVV10": 1.23, "CCSD(T) on a cluster": 1.5, "HSE06-D3(BJ)": 1.34, "rev-vdW-DF2": 1.15, "RPBE": 1.68, "ωB97M-V on a cluster": 1.38}, {"member": "HF", "r²SCAN+rVV10": 1.45, "CCSD(T) on a cluster": 1.87, "HSE06-D3(BJ)": 1.69, "rev-vdW-DF2": 1.41, "RPBE": 1.81, "ωB97M-V on a cluster": 1.7}, {"member": "H₂O", "r²SCAN+rVV10": 1.84, "CCSD(T) on a cluster": 2.22, "HSE06-D3(BJ)": 2.05, "rev-vdW-DF2": 1.8, "RPBE": 2.3, "ωB97M-V on a cluster": 2.13}], "agreement": {"margin": 0.03, "all methods but CCSD(T) on a cluster and RPBE and ωB97M-V on a cluster": {"on_each_member's_sign": {"agree": 3, "disagree": 0}, "on_each_pair's_order": {"agree": 3, "disagree": 0}}, "all methods": {"on_each_member's_sign": {"agree": 3, "disagree": 0}, "on_each_pair's_order": {"agree": 3, "disagree": 0}}, "HSE06-D3(BJ) against r²SCAN+rVV10": {"on_each_member's_sign": {"agree": 3, "disagree": 0}, "on_each_pair's_order": {"agree": 3, "disagree": 0}, "mean_difference": 0.187, "mean_absolute_difference_as_percent_of_the_mean_size": 12.4, "mean_absolute_difference_in_changes_between_members_as_percent_of_their_mean_size": 21.3}, "rev-vdW-DF2 against r²SCAN+rVV10": {"on_each_member's_sign": {"agree": 3, "disagree": 0}, "on_each_pair's_order": {"agree": 3, "disagree": 0}, "mean_difference": -0.0533, "mean_absolute_difference_as_percent_of_the_mean_size": 3.5, "mean_absolute_difference_in_changes_between_members_as_percent_of_their_mean_size": 6.6}, "CCSD(T) on a cluster against r²SCAN+rVV10": {"on_each_member's_sign": {"agree": 3, "disagree": 0}, "on_each_pair's_order": {"agree": 3, "disagree": 0}, "mean_difference": 0.357, "mean_absolute_difference_as_percent_of_the_mean_size": 23.7, "mean_absolute_difference_in_changes_between_members_as_percent_of_their_mean_size": 24.6}, "RPBE against r²SCAN+rVV10": {"on_each_member's_sign": {"agree": 3, "disagree": 0}, "on_each_pair's_order": {"agree": 3, "disagree": 0}, "mean_difference": 0.423, "mean_absolute_difference_as_percent_of_the_mean_size": 28.1, "mean_absolute_difference_in_changes_between_members_as_percent_of_their_mean_size": 16.4}, "ωB97M-V on a cluster against r²SCAN+rVV10": {"on_each_member's_sign": {"agree": 3, "disagree": 0}, "on_each_pair's_order": {"agree": 3, "disagree": 0}, "mean_difference": 0.23, "mean_absolute_difference_as_percent_of_the_mean_size": 15.3, "mean_absolute_difference_in_changes_between_members_as_percent_of_their_mean_size": 23.0}}}, {"quantity": "the adsorption energy, in eV", "methods_and_checks": ["Plane-wave PAW DFT on slabs in VASP 6.6.1, with no zero-point terms. A learned potential proposed the structures, r²SCAN+rVV10 converged them, and any other method is a single point on those. Where 17 saddles from the same search were set against experiments, mostly for small molecules on silicon and metals, r²SCAN+rVV10's energy from the gas was off by 0.38 eV on average (70% of their mean size), and too low in 16. Against seven measured activation energies of eliminations from silanes, halodisilanes and germanes in the gas, r²SCAN+rVV10 with zero-point terms was off by 0.18 eV on average (8%), and missed our mark on the changes between like reactions (0.28 eV off, or about 100% of their mean size). On those molecules ωB97M-V (7%) and CCSD(T) (5%) met our marks. The highest step of one atom's removal didn't predict the measured activation energies of eight whole etches of Si and SiO₂, and missed our mark. Three of those, all by halogens or their atoms, had a stage for which no path to a stable product was found, and the other five were off by 0.8 eV on average (about 80%). These checks, and any counts of repeated searches, are from calculations in our DFT code, another code. The quickest 26 of 28 steps that were searched afresh in both codes had the same sort of outcome, though in one a search found only a part of the path. Their r²SCAN+rVV10 barriers and other energies differed by a mean 0.018 eV (under 2%), and by at most 0.05 eV but for two reaction energies (0.13 and 0.28 eV), whose searches probably found different products. The other 2 weren't compared. RPBE has no dispersion term, so can put a state that dispersion binds, as it does a large adsorbed molecule, far too high. The methods' agreement is therefore also counted without it. A value “on a cluster” is a hybrid's on the slab, corrected to the named method on a cluster that is cut from it, and so isn't independent of that hybrid's."], "members": [{"member": "HCl", "r²SCAN+rVV10": -0.42, "CCSD(T) on a cluster": -0.31, "HSE06-D3(BJ)": -0.43, "rev-vdW-DF2": -0.42, "RPBE": -0.16, "ωB97M-V on a cluster": -0.32}, {"member": "HF", "r²SCAN+rVV10": -0.53, "CCSD(T) on a cluster": -0.44, "HSE06-D3(BJ)": -0.51, "rev-vdW-DF2": -0.52, "RPBE": -0.34, "ωB97M-V on a cluster": -0.47}, {"member": "H₂O", "r²SCAN+rVV10": -0.3, "CCSD(T) on a cluster": -0.26, "HSE06-D3(BJ)": -0.29, "rev-vdW-DF2": -0.29, "RPBE": -0.1, "ωB97M-V on a cluster": -0.27}], "agreement": {"margin": 0.03, "all methods but CCSD(T) on a cluster and RPBE and ωB97M-V on a cluster": {"on_each_member's_sign": {"agree": 3, "disagree": 0}, "on_each_pair's_order": {"agree": 3, "disagree": 0}}, "all methods": {"on_each_member's_sign": {"agree": 3, "disagree": 0}, "on_each_pair's_order": {"agree": 3, "disagree": 0}}, "HSE06-D3(BJ) against r²SCAN+rVV10": {"on_each_member's_sign": {"agree": 3, "disagree": 0}, "on_each_pair's_order": {"agree": 3, "disagree": 0}, "mean_difference": 0.00667, "mean_absolute_difference_as_percent_of_the_mean_size": 3.2, "mean_absolute_difference_in_changes_between_members_as_percent_of_their_mean_size": 13.0}, "rev-vdW-DF2 against r²SCAN+rVV10": {"on_each_member's_sign": {"agree": 3, "disagree": 0}, "on_each_pair's_order": {"agree": 3, "disagree": 0}, "mean_difference": 0.00667, "mean_absolute_difference_as_percent_of_the_mean_size": 1.6, "mean_absolute_difference_in_changes_between_members_as_percent_of_their_mean_size": 4.3}, "CCSD(T) on a cluster against r²SCAN+rVV10": {"on_each_member's_sign": {"agree": 3, "disagree": 0}, "on_each_pair's_order": {"agree": 3, "disagree": 0}, "mean_difference": 0.08, "mean_absolute_difference_as_percent_of_the_mean_size": 19.2, "mean_absolute_difference_in_changes_between_members_as_percent_of_their_mean_size": 30.4}, "RPBE against r²SCAN+rVV10": {"on_each_member's_sign": {"agree": 3, "disagree": 0}, "on_each_pair's_order": {"agree": 3, "disagree": 0}, "mean_difference": 0.217, "mean_absolute_difference_as_percent_of_the_mean_size": 52.0, "mean_absolute_difference_in_changes_between_members_as_percent_of_their_mean_size": 30.4}, "ωB97M-V on a cluster against r²SCAN+rVV10": {"on_each_member's_sign": {"agree": 3, "disagree": 0}, "on_each_pair's_order": {"agree": 3, "disagree": 0}, "mean_difference": 0.0633, "mean_absolute_difference_as_percent_of_the_mean_size": 15.2, "mean_absolute_difference_in_changes_between_members_as_percent_of_their_mean_size": 30.4}}}, {"quantity": "the reaction energy, in eV", "methods_and_checks": ["Plane-wave PAW DFT on slabs in VASP 6.6.1, with no zero-point terms. A learned potential proposed the structures, r²SCAN+rVV10 converged them, and any other method is a single point on those. Where 17 saddles from the same search were set against experiments, mostly for small molecules on silicon and metals, r²SCAN+rVV10's energy from the gas was off by 0.38 eV on average (70% of their mean size), and too low in 16. Against seven measured activation energies of eliminations from silanes, halodisilanes and germanes in the gas, r²SCAN+rVV10 with zero-point terms was off by 0.18 eV on average (8%), and missed our mark on the changes between like reactions (0.28 eV off, or about 100% of their mean size). On those molecules ωB97M-V (7%) and CCSD(T) (5%) met our marks. The highest step of one atom's removal didn't predict the measured activation energies of eight whole etches of Si and SiO₂, and missed our mark. Three of those, all by halogens or their atoms, had a stage for which no path to a stable product was found, and the other five were off by 0.8 eV on average (about 80%). These checks, and any counts of repeated searches, are from calculations in our DFT code, another code. The quickest 26 of 28 steps that were searched afresh in both codes had the same sort of outcome, though in one a search found only a part of the path. Their r²SCAN+rVV10 barriers and other energies differed by a mean 0.018 eV (under 2%), and by at most 0.05 eV but for two reaction energies (0.13 and 0.28 eV), whose searches probably found different products. The other 2 weren't compared. RPBE has no dispersion term, so can put a state that dispersion binds, as it does a large adsorbed molecule, far too high. The methods' agreement is therefore also counted without it. A value “on a cluster” is a hybrid's on the slab, corrected to the named method on a cluster that is cut from it, and so isn't independent of that hybrid's."], "members": [{"member": "HCl", "note": "It's to the lowest product found. The path's own is +0.77 eV in r²SCAN+rVV10.", "r²SCAN+rVV10": 0.49, "HSE06-D3(BJ)": 0.48, "rev-vdW-DF2": 0.5, "RPBE": 1.2}, {"member": "HF", "note": "It's to the lowest product found. The path's own is -0.13 eV in r²SCAN+rVV10. ", "r²SCAN+rVV10": -0.32, "HSE06-D3(BJ)": -0.12, "rev-vdW-DF2": -0.19, "RPBE": 0.33}, {"member": "H₂O", "note": "It's to the lowest product found. The path's own is +0.32 eV in r²SCAN+rVV10.", "r²SCAN+rVV10": 0.27, "HSE06-D3(BJ)": 0.41, "rev-vdW-DF2": 0.36, "RPBE": 1.03}], "agreement": {"margin": 0.03, "all methods but RPBE": {"on_each_member's_sign": {"agree": 3, "disagree": 0}, "on_each_pair's_order": {"agree": 3, "disagree": 0}}, "all methods": {"on_each_member's_sign": {"agree": 2, "disagree": 1}, "on_each_pair's_order": {"agree": 3, "disagree": 0}}, "HSE06-D3(BJ) against r²SCAN+rVV10": {"on_each_member's_sign": {"agree": 3, "disagree": 0}, "on_each_pair's_order": {"agree": 3, "disagree": 0}, "mean_difference": 0.11, "mean_absolute_difference_as_percent_of_the_mean_size": 32.4, "mean_absolute_difference_in_changes_between_members_as_percent_of_their_mean_size": 25.9}, "rev-vdW-DF2 against r²SCAN+rVV10": {"on_each_member's_sign": {"agree": 3, "disagree": 0}, "on_each_pair's_order": {"agree": 3, "disagree": 0}, "mean_difference": 0.0767, "mean_absolute_difference_as_percent_of_the_mean_size": 21.3, "mean_absolute_difference_in_changes_between_members_as_percent_of_their_mean_size": 14.8}, "RPBE against r²SCAN+rVV10": {"on_each_member's_sign": {"agree": 2, "disagree": 1}, "on_each_pair's_order": {"agree": 3, "disagree": 0}, "mean_difference": 0.707, "mean_absolute_difference_as_percent_of_the_mean_size": 196.3, "mean_absolute_difference_in_changes_between_members_as_percent_of_their_mean_size": 13.6}}}]}